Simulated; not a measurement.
{"formula": "Zr2TiNi3PdAs4", "space_group": "Pm", "property": "electric field gradients and quadrupole couplings", "method": {"name": "r²SCAN", "program": "our DFT code", "known_error": "In our tests on 74 crystals, 83 quadrupole couplings of various elements lay typically 10% from the measured ones, and within 25% four times in five, though small ones can be far off."}, "notes": ["The gradients are for atoms at rest. Vzz is the tensor's principal value of largest size. A coupling is the size of eQVzz/h, for the isotope's tabulated quadrupole moment Q (Stone, IAEA, INDC(NDS)-0833, 2021). A site's number counts its element's sites in the structure's order."], "caution": "Some of these results are doubtful; see the notes after them.", "values": {"sites": {"Zr1": {"Vzz_1e21_V_per_m2": -3.39, "asymmetry": 0.28, "isotope": "91Zr", "quadrupole_coupling_size_MHz": 14.4, "highest_NQR_line_MHz": 4.26}, "Zr2": {"Vzz_1e21_V_per_m2": 5.68, "asymmetry": 0.93, "isotope": "91Zr", "quadrupole_coupling_size_MHz": 24.2, "highest_NQR_line_MHz": 6.46}, "Ti": {"Vzz_1e21_V_per_m2": -2.18, "asymmetry": 0.75, "isotope": "49Ti", "quadrupole_coupling_size_MHz": 13.0, "highest_NQR_line_MHz": 2.63}, "Ni1": {"Vzz_1e21_V_per_m2": 0.9, "asymmetry": 0.0, "isotope": "61Ni", "quadrupole_coupling_size_MHz": 3.51, "highest_NQR_line_MHz": 1.76}, "Ni2": {"Vzz_1e21_V_per_m2": -1.25, "asymmetry": 0.33, "isotope": "61Ni", "quadrupole_coupling_size_MHz": 4.91, "highest_NQR_line_MHz": 2.5}, "Ni3": {"Vzz_1e21_V_per_m2": 3.62, "asymmetry": 0.15, "isotope": "61Ni", "quadrupole_coupling_size_MHz": 14.2, "highest_NQR_line_MHz": 7.11}, "Pd": {"Vzz_1e21_V_per_m2": null}, "As1": {"Vzz_1e21_V_per_m2": 13.3, "asymmetry": 0.84, "Vzz_axis": "at 41° to its shortest bond (to Ni)", "isotope": "75As", "quadrupole_coupling_size_MHz": 100, "highest_NQR_line_MHz": 55.6}, "As2": {"Vzz_1e21_V_per_m2": 1.25, "asymmetry": 0.52, "Vzz_axis": "at 45° to its shortest bond (to Ni)", "isotope": "75As", "quadrupole_coupling_size_MHz": 9.43, "highest_NQR_line_MHz": 4.92}, "As3": {"Vzz_1e21_V_per_m2": 4.39, "asymmetry": 0.48, "Vzz_axis": "at 13° to its shortest bond (to Ni)", "isotope": "75As", "quadrupole_coupling_size_MHz": 33.0, "highest_NQR_line_MHz": 17.1}, "As4": {"Vzz_1e21_V_per_m2": 10.8, "asymmetry": 0.28, "Vzz_axis": "towards a neighbouring Pd", "isotope": "75As", "quadrupole_coupling_size_MHz": 81.4, "highest_NQR_line_MHz": 41.2}}}, "structure": {"cell": {"a": 6.372, "b": 3.81, "c": 7.254, "beta": 90.94}, "sites": [["Zr", "1a", 0, 0, 0], ["Zr", "1b", 0.0672, 0.5, 0.617], ["Ti", "1a", 0.5073, 0, 0.1342], ["Ni", "1a", 0.3877, 0, 0.7493], ["Ni", "1a", 0.9125, 0, 0.3647], ["Ni", "1b", 0.1648, 0.5, 0.252], ["Pd", "1b", 0.6792, 0.5, 0.8697], ["As", "1a", 0.3019, 0, 0.4257], ["As", "1a", 0.7627, 0, 0.6621], ["As", "1b", 0.296, 0.5, 0.9427], ["As", "1b", 0.7757, 0.5, 0.2176]], "relaxed_in": "r²SCAN", "starting_structure": "a calculated one from the Open Quantum Materials Database"}, "ground_state": {"method": "r²SCAN", "program": "our DFT code", "energy_above_hull_meV_per_atom": 36, "magnetic_order": "none"}, "notes_on_the_results": {"notes": ["In 10²¹ V/m², Vzz comes out as +2.56 (asymmetry 0.37) at Pd. That isn't given as a value, since it's what is left of large parts that cancel, on which our codes have disagreed.", "By Löwdin's projections, As1's p orbital along the axis of Vzz holds 1.20 electrons, and the two across it 1.33 each on average; As3's p orbital along the axis of Vzz holds 1.31 electrons, and the two across it 1.33 each on average; As4's p orbital along the axis of Vzz holds 1.22 electrons, and the two across it 1.33 each on average. These counts move charge from anions to cations, so they compare only between sites with like neighbours, and to about 0.03 electron. In our tests an imbalance of under 0.2 electron followed the gradient poorly.", "The gradient at Ni1, Ni2 and Ni3 is less sure than the known error says. In our repeats of gradients over 0.3 × 10²¹ V/m² that passed our other checks, our DFT code's and VASP's sizes differed by over a quarter at 17 of 48 sites of Ni and 12 of 44 of Ir, against 4% of all others.", "At Zr1, Zr2, Ti, Ni1, Ni2 and Ni3, a coarser mesh of k-points may change the gradient by up to a quarter, or by 0.04 × 10²¹ V/m² where it is small.", "Where the asymmetry is near 1, Vzz's sign and axis say little."]}, "run_times": {"this_property": ["Our DFT code, r²SCAN single point with electric field gradients, 2 runs (11 atoms): 24 s (504 k-points) and 50 s (1,092 k-points) on 16 vCPUs (AMD EPYC).", "Our DFT code, r²SCAN single point (11 atoms, 504 k-points): 37 s on 16 vCPUs (AMD EPYC).", "Together these used 30 vCPU-minutes."]}}